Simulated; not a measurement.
{"formula": "CrRhPd2", "space_group": "P4/mmm", "property": "optical response and colour of a metal", "method": {"name": "r²SCAN", "program": "dft", "known_error": "In our tests on 21 metals, its reflectance near 633 nm missed the measured one by 4 percentage points in the median, but by 19 to 28 in copper, TiN and AuAl₂, and in an earlier test by 38 in VN."}, "notes": ["The spectrum is that of independent particles, without local fields or spin–orbit coupling. The free electrons' damping isn't calculated, but taken as 0.1 eV. The transitions between bands are smeared by 0.1 eV, and their lifetimes, which would smooth peaks and dips, are left out.", "A reflectance is a flat surface's at normal incidence, and the colour is that of its mirror reflection in daylight. They and ε are means over polarisations. The film is free-standing and has that mean ε, and the sunlight is AM1.5G. The sphere is far smaller than the wavelength, and a value for a range is a mean over photon energy.", "These are the figures of the magnetic order that is given, and can change much with that order. The plasma energy and colour can be far off if the moments are false.", "The lowest plasmon is taken as the first energy at which ε₁ rises through zero with an ε₂ under 2, or under 5 if that zero is sharp. The strongest peak of energy loss can lie far higher. Over 8 eV ε₁ often grazes zero, so the plasmon can be many eV wide, and another zero could have counted. Its energy hasn't been tested against measurement.", "The remaining notes are on the crystal's structure and ground state.", "r²SCAN puts the magnetic metals Cr, Fe and Co too low in energy beside many of their compounds, so one that has been made can seem unstable, most of all where that element is among its competing phases.", "r²SCAN can give a metal moments that are too large, or that the real one lacks, and can choose the wrong order."], "structure": {"cell": {"a": 3.861, "c": 3.852}, "sites": [["Cr", "1a", 0, 0, 0], ["Rh", "1c", 0.5, 0.5, 0], ["Pd", "2e", 0, 0.5, 0.5]], "relaxed_in": "r²SCAN", "starting_structure": "a calculated one from the Alexandria database"}, "values": {"unscreened_plasma_energy_of_free_electrons_eV": 5.36, "least_unscreened_plasma_energy_over_polarisations_eV": 5.23, "polarisation_of_plasmon_and_onset": "none, as they are those of the mean ε", "lowest_plasmon_eV": 8.51, "interband_onset_eV": null, "reflectance_percent": {"450 nm": 62, "550 nm": 64, "633 nm": 72, "650 nm": 74}, "permittivity_at_633_nm": {"ε1": -15, "ε2": 16}, "interband_ε2": {"0.5 eV": 143, "0.75 eV": 75, "1 eV": 49, "1.25 eV": 33, "1.5 eV": 27, "2 eV": 16, "3 eV": 12, "5 eV": 6.7}, "plasmonic_quality_−ε1/ε2_at_633_nm": 0.93, "colour_CIELAB": {"L*": 85, "a*": 3, "b*": 3, "C*": 5}, "sunlight_absorbed_by_an_opaque_piece_percent": 26, "daylight_through_a_10_nm_film_percent": 24, "width_of_hyperbolic_range_eV": 0.0, "absorption_of_a_small_sphere_in_water_um2_per_um3": {"400 to 700 nm": 16, "700 to 1350 nm": 2.6}, "mean_interband_ε2_from_800_to_2500_nm": 58}, "ground_state": {"method": "r²SCAN", "program": "dft", "energy_above_hull_meV_per_atom": 74, "magnetic_order": "antiferromagnetic"}, "notes_on_the_results": {"notes": ["The free electrons' plasma energy is 5.36 eV (5.2 across c and 5.6 along c). With the transitions between bands, the lowest plasmon lies at 8.51 eV, where the mean ε₁ rises through zero and ε₂, with the free electrons' part, is 1.6.", "The mean ε₂ of the transitions between bands is already over 1 at 0.3 eV, the lowest energy that is looked at, so no onset is given. A clear window, in which it stays under 1 just above the plasmon, is looked for only where the plasmon lies under 5 eV.", "The absorption of a small sphere of it in water has no strong, clear peak between 0.5 and 5 eV, but rises to 80 μm² per μm³ by 5 eV. The sphere's plasmon needs ε₁ near −3.5 and a small ε₂."]}, "run_times": {"this_property": ["r²SCAN single point with independent-particle optics (8 atoms, 9×9×9 k-mesh, 146 bands, k·p interpolation between the k-points, spin-polarised): 8.3 min on 4 vCPUs (Intel Xeon)."]}}